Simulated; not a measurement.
{"formula": "Mn2RhIr9", "space_group": "P4/mmm", "property": "plasma frequency and Fermi velocity", "method": {"name": "r²SCAN", "program": "The DFT code and BoltzTraP2 26.3.1", "known_error": "In our tests on 28 metals, its plasma frequencies missed the measured ones by 13% in the median and were mostly too high, most of all in the magnets Fe and FeSn, at 1.7 and 2.6 times the measured."}, "notes": ["BoltzTraP2 interpolated the bands from 5325 irreducible k-points. The sums over the Fermi surface are at 300 K, without spin–orbit coupling. The plasma frequency is Drude's, unscreened. All electrons are taken to have one mean free path λ, which isn't calculated. Correlations that make electrons heavier are left out.", "These are the figures of the magnetic order that is given, and can change much with that order.", "The remaining notes are on the crystal's structure and ground state.", "r²SCAN can give a metal moments that are too large, or that the real one lacks, and can choose the wrong order."], "structure": {"cell": {"a": 3.822, "c": 11.48}, "sites": [["Mn", "2g", 0, 0, 0.3335], ["Rh", "1a", 0, 0, 0], ["Ir", "1c", 0.5, 0.5, 0], ["Ir", "2e", 0, 0.5, 0.5], ["Ir", "2h", 0.5, 0.5, 0.3341], ["Ir", "4i", 0, 0.5, 0.1668]], "relaxed_in": "r²SCAN", "starting_structure": "a calculated one from the Alexandria database"}, "values": {"plasma_frequency_eV": 4.69, "rms_fermi_velocity_1e5_m_per_s": 3.63, "resistivity_times_mean_free_path_1e-16_ohm_m2": 8.97, "lowest_plasma_frequency_eV": 3.46, "highest_plasma_frequency_eV": 5.2, "resistivity_times_mean_free_path_along_best_axis_1e-16_ohm_m2": 7.52, "resistivity_times_mean_free_path_along_worst_axis_1e-16_ohm_m2": 14.6}, "ground_state": {"method": "r²SCAN", "program": "dft", "energy_above_hull_meV_per_atom": 23, "magnetic_order": "antiferromagnetic"}, "notes_on_the_results": {"notes": ["The plasma frequency is 5.20 eV in the ab plane and 3.46 along c, with a root mean square of 4.69. On their own k-mesh, these sums have 0.89 states per eV and atom at the Fermi level.", "The resistivity times λ is 7.52 × 10⁻¹⁶ Ω m² in the ab plane and 14.6 along c, with a harmonic mean of 8.97."]}, "run_times": {"this_property": ["r²SCAN single point with band energies, 27 runs (12 atoms, 486 k-points, spin-polarised): from 35 s to 4.0 min (both of those: bands at 320 k-points) on 16 vCPUs, summing to 35 min.", "BoltzTraP2, band interpolation and Boltzmann transport, 5 runs (12 atoms, 28 bands): from 4 s (56 irreducible k-points) to 24 s (1,944 irreducible k-points) on 4 vCPUs (AMD EPYC), summing to 47 s.", "BoltzTraP2, band interpolation and Boltzmann transport (12 atoms, 28 bands, 5,325 irreducible k-points): 2.5 min on 32 vCPUs (Intel Xeon).", "Together these used 11 vCPU-hours."]}}